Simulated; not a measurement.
{"film": "amorphous In–Ga–Zn oxide (In:Ga:Zn = 5:1:6)", "defect": "one or two trapped holes", "method": "Plane-wave PAW DFT in our DFT code, at the one k-point (¼, ¼, ¼) and at the film's own fixed lattice. r²SCAN found the structures, with the middle of a smooth cutoff at 330 eV in the searches and then at 540 eV. HSE06, DD-PBE0 and HISS are single points at those structures, at 510 eV. DD-PBE0 has 1/ε∞ = 0.256 of exact exchange, by the film's calculated ε∞, and HISS is a double range-separated hybrid. An even number of electrons was relaxed without spin, and then tested for a lower magnetic state in r²SCAN, but not in the hybrids. \"HSE06, relaxed\" is no single point, but has each structure converged again in HSE06. At each charge DFT relaxed starting structures about the site. Where a first round of those gave a form of the wanted sort, with an even number of electrons, a learned potential proposed more. The lowest form of that sort was taken, which needn't be the lowest in the cell. Where hops were searched, it then settled, step by step, into any lower minimum that it reaches with its charge kept, either over less than 0.2 eV or, if that minimum is no hop away, by a way no higher than its lowest hop. The film wasn't annealed about it. No atom comes or goes, and charge 0 is the perfect film. At +2 two O are bonded, as a peroxide. The first starts lay within about 3.5 Å of the chosen O, and were followed wherever they relaxed to. At +1 one hole is trapped, within 4.2 Å of the chosen O, and may lie on other atoms. A single hole counts as trapped if two atoms have at least 0.45 of its spin in r²SCAN, by Hirshfeld's moments. r²SCAN tends to spread a hole, and to distort the film too little about it. It may find none where a hybrid would, and the hybrids' single points may bind one too weakly. That, or a missed form, would make the correlation energy U too low. So a hole was also relaxed in HSE06 directly, with the metals pushed back from one O near the defect, and the spin set there. It began from r²SCAN's lowest minimum, or from the form with no hole, and r²SCAN's starts may include its result. In \"HSE06, relaxed\", levels and comparisons between sites take the lower of the two forms, unless that hole went over 4.2 Å away. Where it's over 0.1 eV the lower, those comparisons leave out the other methods' values that involve this charge, as a film's means always do. They leave out those values in every method where HSE06's hole didn't stay at the defect, and r²SCAN's lies over 0.2 eV above one that spread or went elsewhere. A formation energy has the Fermi level at the same method's conduction edge and has Kumagai and Oba's correction for a charge's images. A level (q/q′) is the Fermi level at which those charges' lowest forms tie. Unless they say otherwise, levels are counted from the same method's conduction edge in the perfect cell, with its atoms at rest, so a positive one is in the band. The valence edge is that cell's highest filled level, and a level under it means that the holes would rather be in the band. Two charges' forms may lie at different places, and what is calculated from both then includes the energy of that move. A site that has no such form, as one that traps nothing, has no value. Two sites that lead to one form count once. Each quantity is over the sites that have it in all the methods shown, if there are at least four, and a method that lacks over a fifth of its sites isn't shown. Any groups are by the metals about the defect's anion, or for a level or a filling about the O that was taken out.", "film's_making": "The film is modelled by 7 cubic, periodic and stoichiometric cells of 162 atoms, with no surface and no hydrogen of their own. A learned potential cooled each from a melt, at 10 K/ps from 1,900 to 700 K, at no pressure. 1 more of this film's cells was dropped for beginning to crystallise. r²SCAN relaxed the cells to zero pressure, though a cube keeps a shear stress of about 1 GPa, and aged them: it put a vacancy (neutral, and +2) or a proton at each O, or a hydride beside each metal atom, relaxed, undid that and relaxed again, and kept any form that was over 0.04 eV lower with no O–O or metal–metal bond. A wider search can still find lower ones. A sputtered or ALD film isn't made so, and its structure may differ.", "known_errors": {"levels": "At 30 sites of ten such defects in three compositions, r²SCAN's search was repeated with up to twice the starts and other random shakes. Of their 55 forms, 51 kept their energy within 0.05 eV. The other four differed by 0.3 to 0.5 eV (20 to 35% of r²SCAN's mean gap), two each way, so a search can miss a lower form. In cells four times as large, relaxed again in r²SCAN at the lower cutoff and with no new search, 55 formation energies moved by 0.13 eV, and 39 levels by 0.12 (root mean squares; both about 9% of that gap). Those of charged added O, of two holes and of two trapped electrons moved by up to 0.5. One lone hole spread further there. At the same structures, 16 r²SCAN levels differed in VASP by 0.04 eV, and 47 formation energies by 0.08 (root mean squares; 3 and 6% of that gap). From each method's conduction edge, 27 two-electron levels of added O, and of N, F or Cl in an O's place, lay on average 0.60 eV higher in r²SCAN than in the RPA with G₀W₀'s edge, and 0.42 higher in HSE06 (20 and 14% of G₀W₀'s gap). DD-PBE0's and HISS's differed from the RPA's by 2 and 4% of it (root mean squares)."}, "lab_check": {"levels": "No energy or level of this defect in an amorphous film was compared with a measurement, so those and their trends with composition are unchecked. We found no sound measured energy of a peroxide of In, Ga or Zn. In crystals, the enthalpies of making Li₂O₂, SrO₂ and BaO₂ from their metals' oxides and O₂ were compared with measured ones, at 298 K and with r²SCAN's harmonic modes. HSE06's were too high by 0.29 eV for each added O (a root mean square; 49% of their size), which misses our bar of 0.2 eV, DD-PBE0's by 49%, HISS's by 41% and r²SCAN's by 27%. HSE06's changes between metals were off by 17% of the measured changes, within our bar of 50%. In crystalline β-Ga₂O₃ a spin resonance is put down to a hole that traps itself on one O, though that is disputed. r²SCAN's search found none there, which is a miss. HSE06's direct relaxation was added after that, and so doesn't count, but traps one, with its level 0.14 eV (3% of the gap) over the valence edge. HSE06's gap of amorphous InGaZnO₄ is 21% under measured ones, and DD-PBE0's and HISS's are 8 to 9% over."}, "density_g/cm³": 6.14, "sites": "7 in 7 cells, each an O that was chosen for having the largest share of its cell's highest filled level in r²SCAN", "of_which_are_in_a_lower_form_of_their_cell,_to_which_the_defect_led,_and_needn't_be_typical": 1, "mean_gap_eV": {"r²SCAN": 1.07, "HSE06": 2.16, "DD-PBE0": 2.91, "HISS": 3.05, "HSE06, relaxed": 2.22}, "sites_with_a_form_from_r²SCAN's_search,_by_charge": {"+2": 7, "+1": 2}, "the level (+2/0) from the conduction edge, in eV": {"sites": 7, "mean": {"r²SCAN": -1.26, "HSE06": -1.4, "DD-PBE0": -1.73, "HISS": -1.83, "HSE06, relaxed": -1.43}, "standard_deviation": {"r²SCAN": 0.13, "HSE06": 0.13, "DD-PBE0": 0.13, "HISS": 0.13, "HSE06, relaxed": 0.12}, "least": {"r²SCAN": -1.48, "HSE06": -1.63, "DD-PBE0": -1.96, "HISS": -2.06, "HSE06, relaxed": -1.65}, "most": {"r²SCAN": -1.09, "HSE06": -1.22, "DD-PBE0": -1.55, "HISS": -1.65, "HSE06, relaxed": -1.25}}, "the level (+2/+1) from the conduction edge, in eV": {"sites": 7, "mean": {"HSE06, relaxed": -0.99}, "standard_deviation": {"HSE06, relaxed": 0.16}, "least": {"HSE06, relaxed": -1.28}, "most": {"HSE06, relaxed": -0.73}}, "the level (+1/0) from the conduction edge, in eV": {"sites": 7, "mean": {"HSE06, relaxed": -1.86}, "standard_deviation": {"HSE06, relaxed": 0.19}, "least": {"HSE06, relaxed": -2.02}, "most": {"HSE06, relaxed": -1.46}}, "the level (+2/0) over the valence edge, in eV": {"sites": 7, "mean": {"r²SCAN": -0.18, "HSE06": 0.76, "DD-PBE0": 1.17, "HISS": 1.22, "HSE06, relaxed": 0.79}, "standard_deviation": {"r²SCAN": 0.12, "HSE06": 0.11, "DD-PBE0": 0.11, "HISS": 0.11, "HSE06, relaxed": 0.11}, "least": {"r²SCAN": -0.38, "HSE06": 0.59, "DD-PBE0": 1.01, "HISS": 1.04, "HSE06, relaxed": 0.64}, "most": {"r²SCAN": -0.02, "HSE06": 0.89, "DD-PBE0": 1.31, "HISS": 1.37, "HSE06, relaxed": 0.93}}, "the level (+2/+1) over the valence edge, in eV": {"sites": 7, "mean": {"HSE06, relaxed": 1.23}, "standard_deviation": {"HSE06, relaxed": 0.16}, "least": {"HSE06, relaxed": 1.01}, "most": {"HSE06, relaxed": 1.48}}, "the level (+1/0) over the valence edge, in eV": {"sites": 7, "mean": {"HSE06, relaxed": 0.35}, "standard_deviation": {"HSE06, relaxed": 0.16}, "least": {"HSE06, relaxed": 0.26}, "most": {"HSE06, relaxed": 0.72}}, "the correlation energy U, which is the second electron's level less the first's, in eV": {"sites": 7, "mean": {"HSE06, relaxed": -0.88}, "standard_deviation": {"HSE06, relaxed": 0.25}, "least": {"HSE06, relaxed": -1.22}, "most": {"HSE06, relaxed": -0.42}}, "the formation energy at charge +2, in eV": {"sites": 7, "mean": {"r²SCAN": 2.51, "HSE06": 2.81, "DD-PBE0": 3.47, "HISS": 3.66, "HSE06, relaxed": 2.85}, "standard_deviation": {"r²SCAN": 0.26, "HSE06": 0.25, "DD-PBE0": 0.25, "HISS": 0.25, "HSE06, relaxed": 0.25}, "least": {"r²SCAN": 2.18, "HSE06": 2.44, "DD-PBE0": 3.09, "HISS": 3.29, "HSE06, relaxed": 2.49}, "most": {"r²SCAN": 2.96, "HSE06": 3.26, "DD-PBE0": 3.92, "HISS": 4.12, "HSE06, relaxed": 3.3}}, "the formation energy at charge +1, in eV": {"sites": 7, "mean": {"HSE06, relaxed": 1.86}, "standard_deviation": {"HSE06, relaxed": 0.19}, "least": {"HSE06, relaxed": 1.46}, "most": {"HSE06, relaxed": 2.02}}}